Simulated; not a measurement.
{"title": "A matched pair for the selective deposition of Ru: Ru(EtCp)₂, with AcOH as the inhibitor, on Ru(0001) and on SiO₂", "precursor": "Ru(EtCp)₂ [bis(ethylcyclopentadienyl)ruthenium]", "inhibitor": "AcOH [acetic acid]", "co-reactant": "H₂ [hydrogen]", "series": ["Selective deposition: each precursor, after AcOH [acetic acid], on two surfaces. The first is bare Ru(0001), and the second is amorphous SiO₂ with 4.1 OH per nm²", "Selective deposition: Ru(EtCp)₂ [bis(ethylcyclopentadienyl)ruthenium], after each inhibitor, on two surfaces. The first is bare Ru(0001), and the second is amorphous SiO₂ with 4.1 OH per nm²", "Selective deposition: Ru(EtCp)₂ [bis(ethylcyclopentadienyl)ruthenium], after AcOH [acetic acid], on two surfaces. The first is bare Ru(0001), and the second is each member in turn"], "method": "Plane-wave PAW DFT, on periodic slabs. Learned potentials quenched any glass and proposed the poses and paths, and r²SCAN+rVV10 refined the lowest, so it gives the structures, bond lengths and charges. The other functionals' energies are single points on those structures, with hybrids only where the slab has a gap. A lower pose or path may exist, and only a few sorts of first reaction were searched. On a layer those were up to three sorts at what is left of the surface, and one attack on the inhibitor.", "known_errors": "Such calculations failed our test of whether they predict a measured selectivity. A kinetic rule, which we fixed beforehand, turned their energies into a call of growth on one surface, on the other, or with no selectivity. It was right for 22 of 50 published cases (44%), where always saying “no selectivity” is right for 25. Of the 25 selective cases it got 6 and had 3 backwards, and it called 9 of the other 25 selective. Where all the functionals agreed it was right for 19 of 38. On 24 further cases it got 11, as does that same guess. This tests the slabs, the energies and that rule together, and says nothing of any one energy's accuracy. The simpler comparisons of rates that are given here weren't tested themselves, and neither they nor the methods' agreement should be read as a forecast of whether or where a film grows. Each surface is one small, ideal patch, which is taken to stay as it is. A rate is that of the most reactive site that was found, however scarce, so a face with few such sites can seem as reactive as one with many. Steps, grain boundaries, dirt, later reactions, the precursor's decomposition in the gas and the growth of nuclei are left out, so a ratio of first steps' rates isn't a film's selectivity. This method's transition states missed our check against measurements: r²SCAN+rVV10 put 18 of 19, mostly of small molecules on silicon and metals, lower against the gas than experiments do, and was off by 0.38 eV on average (76% of their mean size, or 3.7 decades in a rate at 250 °C), and rev-vdW-DF2 by 0.30 eV (59%). A second check judged r²SCAN+rVV10's mean errors by pass marks that we fixed beforehand. Its measurements are mostly of small molecules, and its desorptions mostly of weakly bound ones, near 200 K. The 55 free-energy barriers to desorption from metals were 22% off, mostly too high, which passes, but is no better than guessing one value for all (rev-vdW-DF2 was 30% off, mostly too low, and misses). Without Au and Ag r²SCAN+rVV10's error is 32%, which would miss. The 31 on bare oxides and graphite were 18% off, which passes (rev-vdW-DF2 was 29% off, and misses). The 20 prefactors of desorption were 1.5 decades off, mostly too high, which only just passes, but is no better than guessing one value for all. The 16 free-energy barriers to a first reaction on metals were 26% off, mostly too low, which misses (rev-vdW-DF2 was 26% off, mostly too low, and misses). The 14 free-energy barriers to a layer's decomposition on metals were 51% off, mostly too high, which misses, and is no better than guessing one value for all (rev-vdW-DF2 was 50% off, and misses). The worst was four times too high, in a perfect layer that left its fragments no free site, and 3 more layers gave no value. The 10 chances that a precursor reacts at a collision were 4.2 decades off, too high in 8, which misses, and is no better than guessing one value for all (rev-vdW-DF2 was 4.0 decades off, too high in 8, and misses). About half of those references are our estimates from the dose that saturates a face, whereas the calculation is for its best site. The 12 chances that H₂ or CH₄ reacts at a collision with a metal were 1.6 decades off, too high in 12, which passes (rev-vdW-DF2 was 1.0 decades off, too high in 10, and passes). The 43 full layers' densities were 27% off, which misses. On metals the outcome was right for 42 of 43 molecules that react on heating, and 18 of 27 that leave whole, which misses. Another 5 of its slowest cases hadn't ended. No rate was checked for a precursor of Mo, Ru or Hf, on a native oxide, or for any precursor on a layer. The SiO₂ slab isn't in its lowest form. The values here count from the slab as it was prepared, unless they say otherwise.", "definitions": "Energies are electronic ones, in eV, with no zero-point term. A binding energy, a top and a reaction energy count from the surface and the molecule apart, and are negative where they lie lower. A reaction's top is its highest saddle, or what stands in for one, and its products may lie higher still. Its barrier is that top above the whole molecule's bound state, as it's given. No barrier was searched between that state and the gas or a path's start, so the desorption barrier is taken as the binding's size. A reaction's values are those of the site where its path was followed, and its product may lie lower at another. A table of the fastest reaction's rates takes each method's own fastest at each temperature. But on a layer each reaction's way in from the gas was followed too, and gives the top where it's the harder step. A layer's loss counts from the intact layer, with any co-reactant apart. It's that of one of the better-held molecules, so a weaker one may go sooner, and the last ones later. A method that has no value for it is given r²SCAN+rVV10's in the fates. Those and the uptakes are a freshly dosed layer's, before any co-reactant. A star marks what is bound to the surface, and ·H a molecule or ligand that has taken up a hydrogen.", "rates": {"about": "Rates are by transition-state theory, from each named method's energies on r²SCAN+rVV10's structures, with a value for each temperature. The spread is the range of the methods' logarithms. rev-vdW-DF2 and optB88-vdW are close kin, so their agreement shows little. Gases are ideal, with their translation, rigid rotation, symmetry number and spin. Calculated vibrations are r²SCAN+rVV10's harmonic ones, of the whole molecule and of the surface's light atoms that it engages. A small imaginary one counts as real, and any under 50 cm⁻¹ is raised to that. Estimated vibrations come from a rule of ours, which turns a gas's rigid motions into soft vibrations and is fitted to calculated ones, so their prefactors are only typical ones. On 919 calculated states, most of them outside that fit, it misses the free energy's thermal part by 12% on average (about 13-fold in a rate at 280 °C), and by far more with bulky ligands, so it's shifted to match a like calculated state where there is one. For a bulky precursor that is bonded or reacting on an insulator's layer, that shift instead comes from fits of ours to how tightly its structure is held, made on about 4,000 calculated states. With each face left out in turn, they miss those states' thermal part by 5% on average (about threefold in a rate at 250 °C). They're less sure in the most crowded states, and at a top that is no saddle. On a conductor's layer the same fits are used, and are less sure, since they were made on insulators. They're corrected there by half of their mean miss on the clean face, for that precursor or else for others. Every site is taken to cover 0.2 nm², to match the calculated one, to ignore its neighbours and to trap each molecule that strikes it while it's empty. Desorption follows from that by detailed balance. “At once” marks a constant over kT/h, about 10¹³ s⁻¹, where this theory fails and no spread is given. A reaction's rate is how fast an unreacted site is converted for good, if that were its only reaction. A product can fall back until its by-product leaves, or until a further step uses it up, which is assumed to take a second. Only the time that a site spends unreacted is counted, so a rate can exceed that step's. A layer's group that leaves as a molecule counts as lost only once it's in the gas. An H atom that splits off an arriving molecule on a metal is assumed not to return. The rate includes the wait for a molecule, so it can't exceed the collisions, and methods that all reach that limit may still differ on the barrier. Tunnelling, other conformers and a weakly bound molecule's free gliding are left out, so the spread isn't the whole error. These are single steps on an ideal face, and not rates of growth.", "celsius": [150, 250, 350], "pressures_Pa": {"precursor": 10, "inhibitor": 100, "co-reactant": 100}}, "surfaces": {"Ru(0001)": {"is": "bare Ru(0001)", "work_function_eV": {"r²SCAN+rVV10": 5.15}}, "SiO₂": {"is": "amorphous SiO₂ with 4.1 OH per nm²", "note": "This is one patch of 1.5 nm² of one glass, whose sites differ from each other and from other patches'. It has strained small rings, and hollows about 5 Å deep.", "slab's_band_edges_from_the_vacuum_eV": {"r²SCAN+rVV10": {"highest_filled": -8.15, "lowest_empty": -1.93}, "HSE06-D3(BJ)": {"highest_filled": -9.09, "lowest_empty": -1.75}}}}, "precursor_on_the_clean_surfaces": {"Ru(0001)": {"cell": "1.01 nm², 64 atoms before the gas, 3×3 k-points and 510 eV", "doubts": ["Some of these results are doubtful; see the notes after them."], "whole_molecule": {"held_by": "3 bonds between its Ru and the face's Ru and 5 bonds between its C and the face's Ru", "shortest_distances_Å": {"its Ru to the face's Ru": 2.56, "its C to the face's Ru": 2.14}, "its_most_stretched_bond": "Ru–C, by 114%", "bader_charge_of_the_bound_molecule_e": -0.38, "binding_energy_eV": {"r²SCAN+rVV10": -3.15, "rev-vdW-DF2": -2.7, "optB88-vdW": -2.62, "spread": "0.53 eV (17%)"}, "vibrations": "calculated", "desorption": {"log10_prefactor_per_second_at_250_C": 18.1, "log10_rate_constant_per_second": {"r²SCAN+rVV10": [-20.3, -13.0, -8.0], "rev-vdW-DF2": [-15.0, -8.6, -4.3], "optB88-vdW": [-14.0, -7.9, -3.7], "spread": [6.3, 5.1, 4.3]}}}, "fastest_reaction_by_r²SCAN+rVV10_at_250_C": {"equation": "Ru(EtCp)₂ → C₁₄H₁₇Ru* + H*, by C–H scission", "doubts": ["Its top is the highest structure on the lowest way through all that DFT's search calculated, and may be no true saddle.", "Some of these results are doubtful; see the notes after them."], "sort": "scission of one of its C–H bonds", "lengths_at_its_top_Å": {"C–H, parting": 1.44}, "bader_charge_of_the_gas's_atoms_at_its_end_e": -0.59, "reaction_energy_eV": {"r²SCAN+rVV10": -3.94, "rev-vdW-DF2": -3.44, "optB88-vdW": -3.31, "spread": "0.63 eV (16%)"}, "vibrations": "calculated", "log10_prefactor_per_second_at_250_C": 13.0, "notes_on_the_results": {"doubts": ["An approximate top stands in for its transition state, so its rate is rough.", "On its path the molecule comes near its periodic image, so the values include that contact."]}}, "other_reactions": [{"equation": "Ru(EtCp)₂ → Ru(EtCp)* + EtCp*", "no_result": "DFT followed it, but its top, its product or its rate was unsound, so its values are left out. As calculated it wasn't clearly faster than those that are given, though it might be."}], "notes_on_the_results": {"doubts": ["The bound molecule comes within 2.3 Å of its periodic image, so its energy includes that contact.", "The bound molecule has a bond far longer than in the gas (Ru–C, by 114%), so it's only loosely called whole. Its binding, and the barriers that count from it, are those of a molecule that has already opened or partly come apart."]}}, "SiO₂": "It isn't given here."}, "inhibitor_on_the_clean_surfaces": {"Ru(0001)": {"cell": "1.01 nm², 64 atoms before the gas, 3×3 k-points and 540 eV", "whole_molecule": {"held_by": "1 bond between its O and the face's Ru", "shortest_distances_Å": {"its O to the face's Ru": 2.15}, "its_most_stretched_bond": "O–H, by 4%", "bader_charge_of_the_bound_molecule_e": -0.04, "binding_energy_eV": {"r²SCAN+rVV10": -1.11, "rev-vdW-DF2": -0.92, "optB88-vdW": -0.95, "spread": "0.19 eV (17%)"}, "vibrations": "calculated", "desorption": {"log10_prefactor_per_second_at_250_C": 16.7, "log10_rate_constant_per_second": {"r²SCAN+rVV10": [4.2, 6.6, 8.2], "rev-vdW-DF2": [6.4, 8.4, 9.7], "optB88-vdW": [6.1, 8.1, 9.5], "spread": [2.2, 1.8, 1.5]}}}, "fastest_reaction_by_r²SCAN+rVV10_at_250_C": {"equation": "AcOH → OAc* + H*, by O–H scission", "doubts": ["Some of these results are doubtful; see the notes after them."], "sort": "scission of its O–H bond", "lengths_at_its_top_Å": {"O–H, parting": 1.25}, "bader_charge_of_the_gas's_atoms_at_its_end_e": -0.89, "reaction_energy_eV": {"r²SCAN+rVV10": -2.26, "rev-vdW-DF2": -1.93, "optB88-vdW": -1.94, "spread": "0.33 eV (15%)"}, "vibrations": "calculated and estimated", "log10_prefactor_per_second_at_250_C": 12.8, "notes_on_the_results": {"doubts": ["Its reaction energy is that of a lower form of the product, to which no way was calculated."]}}, "other_reactions": [{"equation": "AcOH → C₂H₃O₂* + H*, by C–H scission", "doubts": ["Some of these results are doubtful; see the notes after them."], "r²SCAN+rVV10": {"reaction_energy_eV": -1.68}, "notes_on_the_results": {"doubts": ["Its reaction energy is that of a lower form of the product, to which no way was calculated."]}}]}, "SiO₂": {"cell": "1.45 nm², 101 atoms before the gas, 1×1 k-points and 540 eV", "whole_molecule": {"held_by": "2 hydrogen bonds between its O and the face's H and 1 hydrogen bond between its H and the face's O", "shortest_distances_Å": {"its O to the face's H": 1.74, "its H to the face's O": 1.82}, "bader_charge_of_the_bound_molecule_e": 0.03, "binding_energy_eV": {"r²SCAN+rVV10": -1.1, "rev-vdW-DF2": -1.05, "optB88-vdW": -1.18, "HSE06-D3(BJ)": -1.12, "ωB97M-V": -1.06, "spread": "0.13 eV (12%)"}, "vibrations": "calculated", "desorption": {"log10_prefactor_per_second_at_250_C": 17.8, "log10_rate_constant_per_second": {"r²SCAN+rVV10": [5.9, 8.2, 9.7], "rev-vdW-DF2": [6.5, 8.7, 10.1], "optB88-vdW": [4.9, 7.4, 9.0], "HSE06-D3(BJ)": [5.7, 8.0, 9.6], "ωB97M-V": [6.4, 8.6, 10.0], "spread": [1.6, 1.3, 1.1]}}}, "fastest_reaction_by_r²SCAN+rVV10_at_250_C": {"equation": "OH* + AcOH → OAc* + H₂O", "sort": "condensation of its O–H with the face's O–H group", "lengths_at_its_top_Å": {"O–H, parting": 1.17, "Si–O, parting": 1.78, "H–O, forming": 1.22, "Si–O, forming": 1.84}, "reaction_energy_with_the_by_product_in_the_gas_eV": {"r²SCAN+rVV10": 0.02, "rev-vdW-DF2": 0.08, "optB88-vdW": -0.01, "HSE06-D3(BJ)": 0.03, "ωB97M-V": -0.02, "spread": "0.10 eV"}, "the_same_with_the_product_settled_to_a_lower_form_which_the_rates_do_not_use_eV": {"r²SCAN+rVV10": -0.14, "rev-vdW-DF2": -0.14, "optB88-vdW": -0.2, "HSE06-D3(BJ)": -0.17, "ωB97M-V": -0.16, "spread": "0.06 eV (43%)"}, "desorption_barrier_of_the_by_product_eV": {"r²SCAN+rVV10": 0.55, "rev-vdW-DF2": 0.53, "optB88-vdW": 0.59, "HSE06-D3(BJ)": 0.54, "ωB97M-V": 0.48, "spread": "0.11 eV (20%)"}, "vibrations": "calculated", "log10_prefactor_per_second_at_250_C": 12.2}, "other_reactions": [{"equation": "AcOH → OAc* + H*, by O–H scission, opening one of the face's Si–O bonds", "doubts": ["Its top is the highest structure on the lowest way through all that DFT's search calculated, and may be no true saddle.", "Some of these results are doubtful; see the notes after them."], "r²SCAN+rVV10": {"reaction_energy_eV": -0.92}, "notes_on_the_results": {"doubts": ["At 250 °C its product mostly falls back.", "Its top has no imaginary vibration among the atoms that were moved, so it's very flat, or needs more of the face to move."]}}]}}, "inhibitor_layers": {"Ru(0001)": {"form": "a layer of C₂H₃O₂ from AcOH, held by O–Ru bonds (AcOH → C₂H₃O₂* + ½ H₂)", "molecules_in_the_cell": 12, "molecules_per_nm2": 7.6, "height_Å": 4.6, "bonds_to_the_face": {"O–Ru": {"for_each_molecule": 2.0, "mean_Å": 2.08}}, "share_of_the_face_hidden_from_above": 0.99, "widest_opening_from_above_Å": 0.4, "widest_opening_with_one_missing_Å": 2.1, "energy_of_adding_the_first_eV": {"r²SCAN+rVV10": -1.55, "rev-vdW-DF2": -1.35, "optB88-vdW": -1.44, "spread": "0.20 eV (13%)"}, "loss_by_heat": {"equation": "C₂H₃O₂* → C₂H₃O* + O*", "doubts": ["An acid's layer on a metal may also decompose by C–H scission, which wasn't searched, and so may go far sooner than this.", "Some of these results are doubtful; see the notes after them."], "reaction_energy_eV": {"r²SCAN+rVV10": 2.07, "rev-vdW-DF2": 2.01, "optB88-vdW": 2.04, "spread": "0.06 eV (3%)"}, "vibrations": "calculated and estimated", "log10_rate_of_crossing_its_top_per_molecule_per_second": {"r²SCAN+rVV10": [-19.1, -12.9, -8.7], "rev-vdW-DF2": [-18.3, -12.3, -8.2], "optB88-vdW": [-19.3, -13.0, -8.8], "spread": [1.0, 0.7, 0.6]}, "notes_on_the_results": {"doubts": ["By r²SCAN+rVV10 at 250 °C its product mostly falls back, so its rate of crossing is an upper limit on its decomposing by this path.", "In C₂H₃O₂* → C₂H₃O* + O* nothing was followed to the gas. Its products lie where the path ended, which may be far above their lowest places. So the molecule may decompose nearly as fast as it crosses that top."]}}, "loss_by_H₂": {"equation": "C₂H₃O₂* + H₂ → AcOH + H*", "doubts": ["Some of these results are doubtful; see the notes after them."], "reaction_energy_with_the_by_product_in_the_gas_eV": {"r²SCAN+rVV10": 1.78, "rev-vdW-DF2": 1.55, "optB88-vdW": 1.76, "spread": "0.23 eV (13%)"}, "vibrations": "calculated", "notes_on_the_results": {"doubts": ["This is of H₂'s binding. The face has rearranged under the bound molecule, in that 1 of its Ru–O bonds parted. The binding includes that, and no barrier to it was searched for."]}}}, "SiO₂": {"form": "a layer of C₂H₃O₂ from AcOH, held by O–Si bonds, in place of some of the face's OH (AcOH + OH* → C₂H₃O₂* + H₂O)", "molecules_in_the_cell": 5, "molecules_per_nm2": 3.4, "height_Å": 2.2, "bonds_to_the_face": {"O–Si": {"for_each_molecule": 1.0, "mean_Å": 1.65}}, "hydrogen_bonds": {"the face's O–H to its O": {"for_each_molecule": 0.2, "mean_Å": 1.73}}, "share_of_the_face_hidden_from_above": 0.6, "widest_opening_from_above_Å": 4.5, "widest_opening_with_one_missing_Å": 7.0, "face's_protons_left_in_the_cell": {"O–H": 1}, "energy_of_adding_the_first_eV": {"r²SCAN+rVV10": -0.14, "rev-vdW-DF2": -0.14, "optB88-vdW": -0.2, "HSE06-D3(BJ)": -0.17, "ωB97M-V": -0.16, "spread": "0.06 eV (43%)"}, "loss_by_heat": {"equation": "C₂H₃O₂* + H* → AcOH", "doubts": ["Some of these results are doubtful; see the notes after them."], "reaction_energy_with_the_by_product_in_the_gas_eV": {"r²SCAN+rVV10": 1.58, "rev-vdW-DF2": 1.35, "optB88-vdW": 1.54, "HSE06-D3(BJ)": 1.57, "ωB97M-V": 1.6, "spread": "0.25 eV (16%)"}, "vibrations": "calculated", "log10_rate_per_molecule_per_second": {"r²SCAN+rVV10": [0.2, 3.3, 5.2], "rev-vdW-DF2": [2.6, 4.8, 6.3], "optB88-vdW": [0.8, 3.9, 5.8], "HSE06-D3(BJ)": [0.0, 2.8, 4.6], "ωB97M-V": [0.0, 3.3, 5.2], "spread": [2.6, 2.0, 1.7]}, "notes_on_the_results": {"doubts": ["The step C₂H₃O₂* + H* → AcOH uses up a cell's 1 remaining acidic H, so by itself it can take at most 1 of its 5 molecules, and only thins the layer.", "The layer is crowded, in that its weakest molecule gains 0.3 eV less than a lone one in r²SCAN+rVV10. Any one molecule's loss can relieve that, so a fast loss may only thin the layer."]}}, "loss_by_H₂": {"equation": "C₂H₃O₂* + H₂ → AcOH + H*", "doubts": ["Some of these results are doubtful; see the notes after them."], "reaction_energy_with_the_by_product_in_the_gas_eV": {"r²SCAN+rVV10": 1.15, "rev-vdW-DF2": 1.04, "optB88-vdW": 1.22, "HSE06-D3(BJ)": 1.04, "ωB97M-V": 1.14, "spread": "0.18 eV (16%)"}, "vibrations": "calculated", "notes_on_the_results": {"doubts": ["The layer is crowded, in that its weakest molecule gains 0.3 eV less than a lone one in r²SCAN+rVV10. Any one molecule's loss can relieve that, so a fast loss may only thin the layer."]}}}}, "precursor_on_a_full_layer": {"Ru(0001)": {"cell": "1.57 nm², with 184 atoms in the slab and its layer, 2×2 k-points and a cutoff of 540 eV", "not_searched": ["The clean face's reaction Ru(EtCp)₂ → Ru(EtCp)* + EtCp* wasn't searched here."], "whole_molecule": {"held_by": "no bond or hydrogen bond, going by distances", "shortest_distances_Å": {"its H to an inhibitor's H": 2.17}, "height_of_its_Ru_above_the_undisturbed_layer's_highest_heavy_atom_Å": 4.9, "bader_charge_of_the_bound_molecule_e": 0.01, "binding_energy_eV": {"r²SCAN+rVV10": -0.53, "rev-vdW-DF2": -0.42, "optB88-vdW": -0.63, "spread": "0.21 eV (40%)"}, "vibrations": "estimated", "desorption": {"log10_rate_constant_per_second": {"r²SCAN+rVV10": ["at once", "at once", "at once"], "rev-vdW-DF2": ["at once", "at once", "at once"], "optB88-vdW": [12.0, "at once", "at once"]}}}}, "SiO₂": {"note": "These take the layer as given, though r²SCAN+rVV10 doesn't show it to stay at 150 or 250 or 350 °C.", "cell": "1.45 nm², with 126 atoms in the slab and its layer, 1×1 k-points and a cutoff of 540 eV", "whole_molecule": {"held_by": "no bond or hydrogen bond, going by distances", "shortest_distances_Å": {"its C to an inhibitor's H": 2.6}, "height_of_its_Ru_above_the_undisturbed_layer's_highest_heavy_atom_Å": 0.8, "bader_charge_of_the_bound_molecule_e": 0.02, "binding_energy_eV": {"r²SCAN+rVV10": -0.81, "rev-vdW-DF2": -0.74, "optB88-vdW": -1.14, "HSE06-D3(BJ)": -0.85, "ωB97M-V": -0.93, "spread": "0.40 eV (49%)"}, "vibrations": "estimated", "desorption": {"log10_prefactor_per_second_at_250_C": 18.2, "log10_rate_constant_per_second": {"r²SCAN+rVV10": [9.9, 11.5, 12.6], "rev-vdW-DF2": [10.7, 12.2, "at once"], "optB88-vdW": [6.0, 8.4, 9.9], "HSE06-D3(BJ)": [9.4, 11.1, 12.2], "ωB97M-V": [8.5, 10.4, 11.7], "spread": [4.7, 3.8, null]}}}, "fastest_reaction_by_r²SCAN+rVV10_at_250_C": {"equation": "O–H* + Ru(EtCp)₂ → O–Ru(EtCp)* + EtCpH", "sort": "exchange of its EtCp with the face's O–H", "lengths_at_its_top_Å": {"O–H, parting": 1.28, "H–C, forming": 1.38, "Ru–O, forming": 4.0}, "reaction_energy_with_the_by_product_in_the_gas_eV": {"r²SCAN+rVV10": 1.93, "rev-vdW-DF2": 1.99, "optB88-vdW": 1.66, "HSE06-D3(BJ)": 2.06, "ωB97M-V": 1.95, "spread": "0.40 eV (21%)"}, "desorption_barrier_of_the_by_product_eV": {"r²SCAN+rVV10": 0.49, "rev-vdW-DF2": 0.4, "optB88-vdW": 0.61, "HSE06-D3(BJ)": 0.24, "ωB97M-V": 0.41, "spread": "0.37 eV (76%)"}, "vibrations": "estimated", "log10_prefactor_per_second_at_250_C": 13.1}}}, "precursor_on_a_layer_with_one_molecule_missing": {"Ru(0001)": {"cell": "1.57 nm², with 177 atoms in the slab and its layer, 2×2 k-points and a cutoff of 540 eV", "not_searched": ["The clean face's reaction Ru(EtCp)₂ → Ru(EtCp)* + EtCp* wasn't searched here."], "whole_molecule": {"held_by": "no bond or hydrogen bond, going by distances", "shortest_distances_Å": {"its C to an inhibitor's H": 2.59}, "height_of_its_Ru_above_the_undisturbed_layer's_highest_heavy_atom_Å": 3.4, "bader_charge_of_the_bound_molecule_e": 0.01, "binding_energy_eV": {"r²SCAN+rVV10": -0.65, "rev-vdW-DF2": -0.53, "optB88-vdW": -0.81, "spread": "0.28 eV (43%)"}, "vibrations": "estimated", "desorption": {"log10_rate_constant_per_second": {"r²SCAN+rVV10": [11.8, "at once", "at once"], "rev-vdW-DF2": ["at once", "at once", "at once"], "optB88-vdW": [10.0, 11.6, 12.6]}}}, "fastest_reaction_by_r²SCAN+rVV10_at_250_C": {"equation": "Ru(EtCp)₂ → C₁₄H₁₇Ru* + H*, by C–H scission", "doubts": ["Some of these results are doubtful; see the notes after them."], "sort": "scission of one of its C–H bonds", "lengths_at_its_top_Å": {"C–H, parting": 1.65}, "reaction_energy_eV": {"r²SCAN+rVV10": -0.19, "rev-vdW-DF2": 0.27, "optB88-vdW": 0.11, "spread": "0.46 eV (242%)"}, "vibrations": "estimated", "log10_prefactor_per_second_at_250_C": 12.3, "notes_on_the_results": {"doubts": ["By r²SCAN+rVV10 at 250 °C its H could return within a second, so its rate holds only if that H is carried off."]}}}, "SiO₂": {"note": "These take the layer as given, though r²SCAN+rVV10 doesn't show it to stay at 150 or 250 or 350 °C.", "cell": "1.45 nm², with 121 atoms in the slab and its layer, 1×1 k-points and a cutoff of 540 eV", "whole_molecule": {"held_by": "no bond or hydrogen bond, going by distances", "shortest_distances_Å": {"its H to the face's O": 2.55}, "height_of_its_Ru_above_the_undisturbed_layer's_highest_heavy_atom_Å": 0.5, "bader_charge_of_the_bound_molecule_e": 0.02, "binding_energy_eV": {"r²SCAN+rVV10": -0.76, "rev-vdW-DF2": -0.69, "optB88-vdW": -1.03, "HSE06-D3(BJ)": -0.85, "ωB97M-V": -0.85, "spread": "0.34 eV (45%)"}, "vibrations": "estimated", "desorption": {"log10_prefactor_per_second_at_250_C": 18.2, "log10_rate_constant_per_second": {"r²SCAN+rVV10": [10.6, 12.0, 13.0], "rev-vdW-DF2": [11.3, 12.7, "at once"], "optB88-vdW": [7.3, 9.4, 10.8], "HSE06-D3(BJ)": [9.5, 11.2, 12.3], "ωB97M-V": [9.4, 11.1, 12.2], "spread": [4.0, 3.3, null]}}}, "fastest_reaction_by_r²SCAN+rVV10_at_250_C": {"equation": "O–H* + Ru(EtCp)₂ → O–Ru(EtCp)* + EtCpH", "sort": "exchange of its EtCp with the face's O–H", "lengths_at_its_top_Å": {"O–H, parting": 1.66, "H–C, forming": 1.15, "Ru–O, forming": 2.86}, "reaction_energy_with_the_by_product_in_the_gas_eV": {"r²SCAN+rVV10": 1.79, "rev-vdW-DF2": 1.74, "optB88-vdW": 1.4, "HSE06-D3(BJ)": 1.83, "ωB97M-V": 1.89, "spread": "0.49 eV (27%)"}, "desorption_barrier_of_the_by_product_eV": {"r²SCAN+rVV10": 1.32, "rev-vdW-DF2": 1.23, "optB88-vdW": 1.38, "HSE06-D3(BJ)": 1.15, "ωB97M-V": 1.26, "spread": "0.23 eV (17%)"}, "vibrations": "estimated", "log10_prefactor_per_second_at_250_C": 12.7}}}, "comparison": {"about": "These are calculated steps on ideal slabs, and no forecast of whether or where a film grows, even where the methods agree. A rule that we built on such steps called 22 of 50 published cases of selective deposition rightly (44%), where always saying “no selectivity” gets 25. What follows comes from the same states as the rates above. The precursor's uptake is how often an empty site gains it for at least a second. Where the bound molecule stays that long, every collision is assumed to count, less any that a calculated saddle before that state turns back. Otherwise it's the collisions times the chance of its likeliest reaction that leaves its central atom there. It has a range where a product can fall back or carry that atom off, or where the whole molecule, if it ignored its neighbours, would fill most sites but leaves within a second, as the further step that uses that state up takes a second or no time. Where r²SCAN+rVV10 has a by-product leave within that second, its calculated exit is the further step, and gives no range. By our own criterion the inhibitor stays where a lone molecule takes the layer's form within 100 s at 100 Pa, and then can't return to the gas within a second. A form that loses an H to a metal, or an acidic one to a bare metallic nitride's N or a metal's adsorbed O (whose hop to the metal is assumed), stays instead unless it's over 0.2 eV uphill in free energy, with that H adsorbed or gone as H₂ at 0.1 Pa, and always where we lack the H's energy. The layer is then taken to be complete, unless heat removes one of its molecules, or takes one over the top of a scission on a metal (other than a β hydrogen's), within a second, which may only thin it, and the precursor then has no rate. Nor has it where a form that wouldn't last crosses such a top, or loses one of two fragments other than H, sooner than it returns to the gas. Otherwise, where no form stays the surface is taken to be clean, though a few molecules may still break there, and where only another form does, whose layer wasn't calculated, the precursor has no rate. A layer is full by our own cut-off on what a further molecule gains, and a missing molecule's site is as it was before the inhibitor came. Further bonds, cross-links and reactions of a molecule's leftover ligands are left out, and only a few sorts of loss were searched. A form that has given off a by-product is assumed not to return, though on a hydroxylated oxide it might, by taking a neighbouring OH's proton.", "the_inhibitor's_fate": {"Ru(0001)": {"note": "These leave out a possible way of decomposing, which wasn't searched.", "r²SCAN+rVV10": ["stays", "stays", "stays"], "rev-vdW-DF2": ["stays", "stays", "stays"], "optB88-vdW": ["stays", "stays", "stays"]}, "SiO₂": {"r²SCAN+rVV10": ["is thinned by heat", "is thinned by heat", "is thinned by heat"], "rev-vdW-DF2": ["is thinned by heat", "is thinned by heat", "is thinned by heat"], "optB88-vdW": ["is thinned by heat", "is thinned by heat", "is thinned by heat"], "HSE06-D3(BJ)": ["stays", "is thinned by heat", "is thinned by heat"], "ωB97M-V": ["is thinned by heat", "is thinned by heat", "is thinned by heat"]}}, "at_250_C": {"the inhibitor": "By r²SCAN+rVV10, on Ru(0001) the inhibitor stays, and on SiO₂ it is thinned by heat. On Ru(0001) the layer may decompose far sooner than calculated, by a scission that wasn't searched. On SiO₂ heat removes a better-held molecule of the layer in about 10^-3 s (C₂H₃O₂* + H* → AcOH, +1.6 eV), but that uses up the acidic H, and so only thins it. What that leaves can differ from the calculated gap. The film's own surface is like Ru(0001), so in this model further doses of the inhibitor would fare on the film as they do there."}}}